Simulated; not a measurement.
{"formula": "V3Mn4Ge", "space_group": "Pmmm", "property": "electric field gradients and quadrupole couplings", "method": {"name": "r²SCAN", "program": "dft", "known_error": "In our tests on 74 crystals, none a known magnet or with a U, 83 quadrupole couplings lay typically 10% from the measured ones, but small ones can be far off, and in four salts with nearly degenerate d orbitals Fe's Mössbauer splittings were mostly 1.6 to 3 times too large."}, "notes": ["The gradients are for atoms at rest. Vzz is the tensor's principal value of largest size. A coupling is the size of eQVzz/h, for the isotope's tabulated quadrupole moment Q (Stone, IAEA, INDC(NDS)-0833, 2021). A site's number counts its element's sites in the structure's order.", "The gradients are those of the magnetic state, whose order, uneven filling of the orbitals or slight distortion can give a site a gradient or an asymmetry that the structure's symmetry forbids. Where it makes a site's atoms differ, the largest is given. An NQR line leaves out the hyperfine field of that order, which would split it.", "The remaining notes are on the crystal's structure and ground state.", "r²SCAN can give a metal moments that are too large, or that the real one lacks, and can choose the wrong order.", "r²SCAN's large moments on V or Mn made several metals' volumes over 5% too large in our tests."], "caution": "Some of these results are doubtful; see the notes after them.", "values": {"sites": {"V1": {"Vzz_1e21_V_per_m2": 0.52, "asymmetry": 0.04, "Vzz_axis": "along b", "isotope": "51V", "quadrupole_coupling_size_MHz": 0.658, "highest_NQR_line_MHz": 0.141}, "V2": {"Vzz_1e21_V_per_m2": -1.01, "asymmetry": 0.7, "Vzz_axis": "along a", "isotope": "51V", "quadrupole_coupling_size_MHz": 1.27, "highest_NQR_line_MHz": 0.258}, "Mn1": {"Vzz_1e21_V_per_m2": 1.57, "asymmetry": 0.37, "isotope": "55Mn", "quadrupole_coupling_size_MHz": 12.6, "highest_NQR_line_MHz": 3.67}, "Mn2": {"Vzz_1e21_V_per_m2": -3.43, "asymmetry": 0.47, "isotope": "55Mn", "quadrupole_coupling_size_MHz": 27.3, "highest_NQR_line_MHz": 7.88}, "Mn3": {"Vzz_1e21_V_per_m2": -1.88, "asymmetry": 0.36, "isotope": "55Mn", "quadrupole_coupling_size_MHz": 15.0, "highest_NQR_line_MHz": 4.39}, "Ge": {"Vzz_1e21_V_per_m2": 5.54, "asymmetry": 0.03, "isotope": "73Ge", "quadrupole_coupling_size_MHz": 26.2, "highest_NQR_line_MHz": 4.37}}}, "structure": {"cell": {"a": 3.114, "b": 4.195, "c": 8.416}, "sites": [["V", "1a", 0, 0, 0], ["V", "2r", 0, 0.5, 0.2568], ["Mn", "1f", 0.5, 0.5, 0], ["Mn", "1h", 0.5, 0.5, 0.5], ["Mn", "2s", 0.5, 0, 0.2464], ["Ge", "1c", 0, 0, 0.5]], "relaxed_in": "r²SCAN", "starting_structure": "a calculated one from the Alexandria database"}, "ground_state": {"method": "r²SCAN", "program": "dft", "energy_above_hull_meV_per_atom": 0, "magnetic_order": "ferrimagnetic"}, "notes_on_the_results": {"notes": ["By Löwdin's projections, V1's d orbitals hold 3.95 electrons, and dxy + dx²−y² − (dxz + dyz)/2 − dz² is 0.00, with z along the axis of Vzz; V2's d orbitals hold 3.93 electrons, and dxy + dx²−y² − (dxz + dyz)/2 − dz² is −0.01, with z along the axis of Vzz. These counts move charge from anions to cations, so they compare only between sites with like neighbours, and to about 0.03 electron. A positive imbalance makes Vzz more positive, but uneven p orbitals, which aren't counted, often outweigh it.", "At Mn1, Mn2, Mn3 and Ge, a coarser mesh of k-points may change the gradient by up to a quarter, or by 0.04 × 10²¹ V/m² where it is small."]}, "run_times": {"this_property": ["r²SCAN single point with electric field gradients, 2 runs (8 atoms, spin-polarised): 59 s (1,650 k-points) and 95 s (3,458 k-points) on 16 vCPUs (AMD EPYC).", "r²SCAN single point (8 atoms, 792 k-points, spin-polarised): 36 s on 16 vCPUs (AMD EPYC).", "Together these used 51 vCPU-minutes."]}}